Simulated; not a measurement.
{"formula": "CrNpOSe2", "space_group": "C2/m", "property": "orbital make-up of the electronic states", "method": {"name": "r²SCAN, with Löwdin's projections of the states", "program": "our DFT code", "known_error": "In our tests on 61 crystals, our DFT code and VASP agreed within 0.05 eV on a centre and 1 point on a share nine times in ten, but another choice of orbitals often changes a share by 10 to 60% of itself, and typically moves a centre by 0.1 eV, or by 0.3 for an early metal's d and 0.7 for a metal's p."}, "notes": ["Our DFT code projects the states on free atoms' orbitals, made orthogonal by Löwdin's method, and our own script averages over energy, so counts and shares are approximate.", "A shell's centre is the mean energy of the middle 80% of its filled states, over all its element's atoms, and its marks are the means around their 10% and 90% points. Its count includes its share of the bonds, so a formally empty shell has one too.", "What a shell has below the lowest energy that is counted, as in the 2s bands of N, O and F, is left out, so its count can be short.", "Energies are from the Fermi level, and states are counted down to −12 eV. A shell may have gaps between its marks, so its centre is a mean and needn't be a level. Weight in a distant band can pull a mark far out, and the centre too.", "In reality the 5f states of Np are much changed by spin–orbit coupling and by correlation, which are left out, so their figures are only a rough guide.", "Densities of states are of both spins, and are converged to about 5%, except beside narrow peaks and in dips. Those at the Fermi level are averaged over about 0.1 eV, so beside a steep edge they take in its tail.", "The rest of the states lies in shells that aren't named, such as most elements' outer s, or in no orbital, as between the atoms. Most metals' empty p shells aren't projected on, so their neighbours' counts and shares take in part of that weight.", "The d shell of Np is wide enough to take in part of the neighbours' states, so its weight in the filled states and at the Fermi level can be too high.", "These states are calculated without spin–orbit coupling, which would split Se 4p.", "The remaining notes are on the crystal's structure and ground state.", "A partly filled 5f shell has several states in r²SCAN, and a calculation can end in one that is up to 0.1 eV per atom above the lowest, with another gap and another ranking of the magnetic orders.", "The ground state's moments on neptunium are the spins alone, without the orbital moments that spin–orbit coupling brings. The real moments on neptunium, and their order, may be quite different, or they may vanish.", "r²SCAN puts the filled 5f levels of neptunium too high and the empty ones too low, which can close a gap, and then makes its magnetic order unreliable.", "Without a U, r²SCAN can turn an insulating sulfide or selenide with moments into a metal, as r²SCAN did GaV₄S₈ in our tests, though most such metals had no gap in HSE06 either.", "r²SCAN can give a metal moments that are too large, or that the real one lacks, and can choose the wrong order."], "caution": "The crystal's structure or ground state is in some doubt; see the notes after the results.", "structure": {"cell": {"a": 11.642, "b": 3.837, "c": 8.242, "beta": 90.84}, "sites": [["Cr", "2a", 0, 0, 0], ["Cr", "2d", 0, 0.5, 0.5], ["Np", "4i", 0.2255, 0, 0.3033], ["O", "4i", 0.3329, 0, 0.5566], ["Se", "4i", 0.0483, 0, 0.7001], ["Se", "4i", 0.3581, 0, 0.9676]], "relaxed_in": "r²SCAN", "starting_structure": "a calculated one from the Open Quantum Materials Database"}, "values": {"filled_shells": {"Cr 3d": {"electrons_per_atom": 4.5, "centre_eV": -2.75, "lower_mark_eV": -5.1, "upper_mark_eV": -1.4}, "Np 6d": {"electrons_per_atom": 1.4, "centre_eV": -4.33, "lower_mark_eV": -6.1, "upper_mark_eV": -1.6}, "Np 5f": {"electrons_per_atom": 4.2, "centre_eV": -0.53, "lower_mark_eV": -2.4, "upper_mark_eV": -0.2}, "O 2p": {"electrons_per_atom": 4.8, "centre_eV": -4.99, "lower_mark_eV": -6.2, "upper_mark_eV": -3.0}, "Se 4p": {"electrons_per_atom": 4.5, "centre_eV": -3.46, "lower_mark_eV": -5.5, "upper_mark_eV": -1.6}}, "states_at_the_fermi_level_per_eV_per_atom": 0.24, "mean_states_per_eV_per_atom_in_ranges_from_the_fermi_level": {"−1.5 to 0 eV": 0.69, "−0.3 to 0 eV": 0.84, "0 to 0.3 eV": 0.14, "0 to 1.5 eV": 0.3}, "shares_at_the_fermi_level_percent": {"Np 5f": 72, "Cr 3d": 11, "Se 4p": 8, "O 2p": 5, "Np 6d": 2, "the rest": 2}, "states_at_the_fermi_level_per_eV_per_atom_of_its_element": {"Cr 3d": 0.13, "Np 6d": 0.03, "Np 5f": 0.86, "O 2p": 0.059, "Se 4p": 0.046}}, "ground_state": {"method": "r²SCAN", "program": "our DFT code", "energy_above_hull_meV_per_atom": 0, "magnetic_order": "ferromagnetic", "kind_of_order_is_decided_in_this_method": false}, "notes_on_the_results": {"notes": ["Within 1.5 eV of the Fermi level the density of states, per eV and atom and averaged over about 0.1 eV, is highest (1.88) at −0.55 eV. It stays above half of that from −0.68 to −0.18 eV. Within 1.5 eV of the Fermi level it is lowest (0.11) at −0.85 eV.", "The remaining notes are on the crystal's structure and ground state.", "The magnetic order is undecided, since the lowest states are too close to rank with confidence.", "Spin–orbit coupling takes the ground state's density of states at the Fermi level from 0.24 to 0.32 per eV per atom."]}, "run_times": {"this_property": ["Our DFT code, r²SCAN single point with density of states (10 atoms, 500 k-points, 2,592-point k-mesh for the density of states, spin-polarised): 5.4 min on 16 vCPUs (Intel Xeon)."]}}